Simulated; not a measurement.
{"formula": "Sr2SnS3F2", "space_group": "Pnma", "property": "the band gap as a Kohn–Sham gap plus an explicit derivative discontinuity", "method": {"name": "the GLLB-SC potential, starting from the crystal as relaxed in r²SCAN", "program": "GPAW 26.7.0", "run_in": "GLLB-SC", "in_general": "Kuisma and colleagues' potential (2010) models exact exchange, and jumps when an electron is added. It runs self-consistently on the ground state's structure, in any antiferromagnetic order, without spin–orbit coupling. Against measured gaps (Tran and Blaha's list, 2017), at measured cells, ours err by 0.35 eV without bias for 29 common s–p semiconductors. They average 0.8 eV too high for 19 wide-gap insulators, and 0.9 too low for four copper(I) compounds. GPAW gives the levels and the discontinuity, and our own scripts find the band edges. Any check in JDFTx uses pseudopotentials from an atomic solver of our own, since it can't read GPAW's files."}, "structure": {"cell": {"a": 5.967, "b": 18.898, "c": 5.975}, "sites": [["Sr", "8d", 0.2469, 0.073, -0.0024], ["Sn", "4c", 0.343, 0.25, 0.5727], ["S", "4c", 0.2511, 0.25, -0.0238], ["S", "8d", 0.2571, 0.6326, -0.0137], ["F", "8d", 0.0008, 0.4997, 0.2525]], "relaxed_in": "r²SCAN", "starting_structure": "a measured one from the Crystallography Open Database"}, "values": {"band_gap_in_GLLB-SC_in_eV": 3.91, "excess_of_the_least_direct_gap_over_the_band_gap_in_GLLB-SC_in_eV": 0}, "notes_on_the_results": {"notes": ["Band gap in GLLB-SC, by GPAW, on the structure that r²SCAN gave: 3.91 eV, direct, at Γ.", "The Kohn–Sham levels lie 2.73 eV apart, and the derivative discontinuity raises the empty ones by 1.18 eV.", "Band gap in r²SCAN itself, by our DFT code in the ground state: 2.53 eV, direct, at Γ."]}, "run_times": {"this_calculation": ["GPAW, GLLB-SC ground state and band-edge search (32 atoms, 16 k-points): 28 min on 16 vCPUs (AMD EPYC)."]}}